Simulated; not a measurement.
{"formula": "MgSnAs2", "space_group": "I-42d", "property": "doping limits", "method": {"name": "r²SCAN+rVV10 supercells of the charged native defects, at one k-point, corrected for their size, and set against HSE06's band edges", "program": "VASP 6.6.1, with our DFT code for the band edges and the permittivity, and pydefect 0.10.1 for the correction", "known_error": "Where two crystals' limits differed by 0.75 eV or more, the one with the lower value had reached the higher measured carrier density in 26 of 26 p-type pairs, mostly against three oxides, and 36 of 47 n-type ones, and in wide gaps the limits can be too hopeful by 0.7 eV or more."}, "notes": ["The limits are from vacancies of Mg, Sn and As; interstitial Mg, Sn and As; the antisites As on Mg, As on Sn, Mg on As, Sn on Mg, Mg on Sn and Sn on As. Net charges are in brackets, with any spin. With its electrons paired, each is taken at its usual charges, or, if it has none, at growing charges of both signs, up to one that is too great for it, and beyond 4 only as far as its ions' full charges lead. Unpaired electrons are tried where one of those states has a level for them. A listed state needn't be the defect's stable one anywhere in the gap, and at a high charge may include carriers that the host traps beside it. The supercell has 48 atoms, and its images lie 11.3 Å apart. There, at one mean-value k-point, away from Γ, VASP relaxed 62 defect structures with PBEsol, and then, with r²SCAN+rVV10, each defect's best at each charge that it held. A relaxation stops, often at its first step in the second functional, once it is predicted to gain under 4 meV more in the first or 8 meV in the second, and that gain is counted. One that runs out of steps may have up to 50 meV left. The size correction (after Kumagai and Oba) uses a static permittivity of 11.7 to 12.5 by axis.", "A limit is the Fermi level at which the first of these native defects costs nothing, and says nothing of whether a dopant dissolves or is shallow."], "caution": "The crystal's structure or ground state is in some doubt; see the notes after the results.", "structure": {"cell": {"a": 6.072, "c": 11.871}, "sites": [["Mg", "4a", 0, 0, 0], ["Sn", "4b", 0, 0, 0.5], ["As", "8d", 0.2499, 0.25, 0.125]], "relaxed_in": "r²SCAN+rVV10", "starting_structure": "a calculated one from the Materials Project"}, "values": {"host_band_gap_eV": 1.3, "p_type_limit_above_valence_band_eV": 0.35, "n_type_limit_below_conduction_band_eV": -0.22, "growth_for_these_limits": "the best for each doping"}, "ground_state": {"method": "r²SCAN+rVV10", "program": "our DFT code", "energy_above_hull_meV_per_atom": 0, "magnetic_order": "none"}, "notes_on_the_results": {"notes": ["Aligned by the mean electrostatic potential, HSE06's valence-band top lies 0.18 eV below r²SCAN+rVV10's, and its conduction-band bottom 0.12 eV above r²SCAN+rVV10's, whose gap is 1.00 eV with the supercell's settings. These values leave out spin–orbit coupling, which narrows the ground state's gap by 0.07 eV. The chemical potentials are bounded by the crystal's competing phases, calculated in our DFT code with r²SCAN+rVV10 at 0 K. Any lower form of its own formula is ignored.", "p-type limit: 0.35 eV, counted from the valence-band top into the gap. With the Fermi level there, Sn on Mg (2+) costs nothing. This is in the growth that favours p-type doping most, with chemical potentials, counted from the elements at 0 K, of −1.26 eV for Mg, −0.22 eV for Sn and −0.06 eV for As, in equilibrium with solid Mg₃As₂ from the Materials Project and solid MgAs₄ from the Materials Project.", "In that growth, with the Fermi level at the valence-band top, the formation energies, in the order in which the donors would pin it, are −0.70 eV for Sn on Mg (2+), 0.04 eV for interstitial Mg (2+), 0.75 eV for As on Mg (3+), 0.62 eV for As on Mg (2+, spin 1/2), 0.34 eV for Sn on Mg (+, spin 1/2), 0.45 eV for As on Sn (+), 1.81 eV for interstitial As (3+), 2.70 eV for interstitial Sn (4+), 2.12 eV for interstitial Sn (3+, spin 1/2), 1.42 eV for interstitial Sn (2+), 2.15 eV for the As vacancy (3+), 2.98 eV for Mg on As (4+, spin 1/2), 2.24 eV for Mg on As (3+), 3.93 eV for Mg on As (5+), 0.87 eV for As on Mg (+), 1.79 eV for interstitial As (2+, spin 1/2), 1.96 eV for the As vacancy (2+, spin 1/2), 2.15 eV for Mg on As (2+, spin 1/2), 1.58 eV for the As vacancy (+), 1.81 eV for interstitial As (+), 2.25 eV for interstitial Sn (+, spin 1/2) and 2.34 eV for Mg on As (+). Where a defect costs more at a greater charge, by these energies it never takes that charge with the Fermi level in the gap. Sn on Mg (2+) has 4 As at 2.65 Å, where Mg had 4 As at 2.61 Å.", "n-type limit: −0.22 eV, counted from the conduction-band bottom into the gap, and so inside the band. Only with the Fermi level there would Mg on Sn (2−) cost nothing. By HSE06's edges that is too near the edge to tell whether n-type doping is hindered. This is in the growth that favours n-type doping most, with chemical potentials, counted from the elements at 0 K, of −1.39 eV for Mg, −0.16 eV for Sn and −0.03 eV for As, in equilibrium with solid MgAs₄ from the Materials Project and solid SnAs (structure by analogy). The limit depends on how stable solid SnAs really is, for which only a predicted structure was used.", "In that growth, with the Fermi level at the conduction-band bottom, the formation energies, in the order in which the acceptors would pin it, are 0.44 eV for Mg on Sn (2−), 0.69 eV for the Mg vacancy (2−), 3.30 eV for the Sn vacancy (4−), 2.94 eV for the Sn vacancy (3−, spin 1/2), 3.18 eV for the As vacancy (3−), 2.27 eV for the As vacancy (2−, spin 1/2), 1.34 eV for Mg on Sn (−, spin 1/2), 1.42 eV for Sn on As (−), 1.52 eV for the Mg vacancy (−, spin 1/2), 1.59 eV for the As vacancy (−), 4.88 eV for interstitial As (3−), 4.91 eV for Mg on As (3−), 3.87 eV for interstitial As (2−, spin 1/2), 4.18 eV for Mg on As (2−, spin 1/2), 2.09 eV for interstitial As (−) and 3.56 eV for Mg on As (−). Where a defect costs more at a greater charge, by these energies it never takes that charge with the Fermi level in the gap. Mg on Sn (2−) has 4 As at 2.57 Å, where Sn had 4 As at 2.61 Å.", "A hole or an electron in a wide orbital that is made of a band's own states is taken to move with that band's edge from r²SCAN to HSE06. The formation energies above include that change, which is 0.36 eV for interstitial Sn (4+), 0.18 eV for interstitial Sn (3+, spin 1/2), 0.24 eV for the As vacancy (3−), 0.12 eV for the As vacancy (2−, spin 1/2), 0.18 eV for the Mg vacancy (−, spin 1/2), 0.24 eV for interstitial As (3−), 0.12 eV for interstitial As (2−, spin 1/2), 0.12 eV for Mg on As (2−, spin 1/2) and 0.18 eV for Mg on Sn (−, spin 1/2).", "The remaining notes are on the crystal's structure and ground state.", "At its size, the gap in r²SCAN+rVV10 is typically 20 to 40% too narrow, by our tests, and can be under half the real one."]}, "run_times": {"this_property": ["Our DFT code, r²SCAN single point, 2 runs (8 atoms): 5 s (75 k-points) and 12 s (200 k-points) on 4 vCPUs.", "Our DFT code, r²SCAN single point with band energies, 3 runs (8 atoms): from 8 s (5×5×5 k-mesh, bands at 4 k-points) to 23 s (75 k-points, bands at 49 k-points) on 4 vCPUs, summing to 48 s.", "Our DFT code, HSE06 single point with band energies (8 atoms, 75 k-points, bands at 2 k-points): 52 s on 16 vCPUs (AMD EPYC).", "Our DFT code, r²SCAN DFPT Γ-point phonons, permittivity and Born charges with their ground state (8 atoms, 5×5×5 k-mesh, 9×9×9 k-mesh for the density and further k-points of its own for the field's response): 73 s on 16 vCPUs (AMD EPYC).", "pydefect, finite-size charge corrections, 100 runs: 2 to 3 s each on 4 vCPUs, summing to 3.9 min.", "Its runs, timed or not, include those on the perfect crystal, and any on an element, but not those behind its hull of competing phases."]}}